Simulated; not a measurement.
{"series": "dissociative adsorption, as the face changes (reaction: Ge₂H₆(g) → Ge₂H₅* + H*; crystal: Si; cover of the other sites: H)", "what_changes": "the face", "about": "These values are gathered from the members' own records, and the series may have further members that aren't given here. A pair of members is compared in the methods that have both. The methods disagree on it if two put it in opposite orders, each by more than any stated margin, and it's otherwise too close to tell if one is within that margin. Signs are counted likewise. A percentage is null where the mean size is within the margin. Agreement between methods doesn't show that they're right.", "quantities": [{"quantity": "the barrier from the lowest earlier minimum on the surface to the saddle, in eV", "methods_and_checks": [{"for": ["(001)-2×1 with rebonded SB steps, at two neighbouring rebonded atoms at a step's foot (bare Si and bare Si)", "(001)-2×1 with unrebonded SB steps, at two neighbouring atoms of a step's edge (bare Si and bare Si)", "(111), at two neighbouring top atoms (bare Si and bare Si)"], "about": "Plane-wave PAW DFT on slabs in the DFT code, with no zero-point terms. A learned potential proposed the structures, r²SCAN+rVV10 converged them, and any other method is a single point on those. This sort of step missed our check against measurements. Against 3 measured activation energies of hydrides' and HCl's sticking on Si(001) and Ge(001), with zero-point terms added and the lowest of our mechanisms for each, r²SCAN+rVV10 was off by 0.33 eV on average (98% of their mean size), and too low in each. On the same structures the error was 0.26 eV (77%) in HSE06-D3(BJ), 0.21 eV (62%) in rev-vdW-DF2, 0.19 eV (57%) in RPBE. An apparent activation energy of sticking is only a rough measure of the saddle's energy from the gas. RPBE has no dispersion term, so can put a state that dispersion binds, as it does a large adsorbed molecule, far too high. The methods' agreement is therefore also counted without it."}, {"for": ["(001)-2×1, at the two atoms of one dimer (bare Si and bare Si)", "(110), at two bonded surface atoms (bare Si and bare Si)"], "about": "Plane-wave PAW DFT on slabs in the DFT code, with no zero-point terms. A learned potential proposed the structures, r²SCAN+rVV10 converged them, and any other method is a single point on those. This sort of step missed our check against measurements. Against 3 measured activation energies of hydrides' and HCl's sticking on Si(001) and Ge(001), with zero-point terms added and the lowest of our mechanisms for each, r²SCAN+rVV10 was off by 0.33 eV on average (98% of their mean size), and too low in each. On the same structures the error was 0.26 eV (77%) in HSE06-D3(BJ), 0.21 eV (62%) in rev-vdW-DF2, 0.19 eV (57%) in RPBE. An apparent activation energy of sticking is only a rough measure of the saddle's energy from the gas. RPBE has no dispersion term, so can put a state that dispersion binds, as it does a large adsorbed molecule, far too high. The methods' agreement is therefore also counted without it. A value “on a cluster” is a hybrid's on the slab, corrected to the named method on a cluster that is cut from it, and so isn't independent of that hybrid's."}], "members": [{"member": "(001)-2×1 with rebonded SB steps, at two neighbouring rebonded atoms at a step's foot (bare Si and bare Si)", "note": "Its own record lists a doubt. Its saddle is very loose, or another motion's.", "r²SCAN+rVV10": 0.05, "HSE06-D3(BJ)": 0.08, "rev-vdW-DF2": 0.04, "RPBE": -0.08}, {"member": "(001)-2×1 with unrebonded SB steps, at two neighbouring atoms of a step's edge (bare Si and bare Si)", "note": "Its own record lists a doubt.", "r²SCAN+rVV10": 0.14, "HSE06-D3(BJ)": 0.16, "rev-vdW-DF2": 0.07, "RPBE": 0.07}, {"member": "(001)-2×1, at the two atoms of one dimer (bare Si and bare Si)", "r²SCAN+rVV10": 0.23, "HSE06-D3(BJ)": 0.23, "rev-vdW-DF2": 0.24, "RPBE": 0.22, "ωB97M-V on a cluster": 0.35}, {"member": "(110), at two bonded surface atoms (bare Si and bare Si)", "note": "Its own record lists a doubt.", "r²SCAN+rVV10": 0.36, "CCSD(T) on a cluster": 0.58, "HSE06-D3(BJ)": 0.42, "rev-vdW-DF2": 0.3, "RPBE": 0.27, "ωB97M-V on a cluster": 0.68}, {"member": "(111), at two neighbouring top atoms (bare Si and bare Si)", "r²SCAN+rVV10": 0.1, "HSE06-D3(BJ)": 0.11, "rev-vdW-DF2": 0.09, "RPBE": 0.14}], "agreement": {"margin": 0.03, "all methods but RPBE and ωB97M-V on a cluster and CCSD(T) on a cluster": {"on_each_member's_sign": {"agree": 5, "disagree": 0}, "on_each_pair's_order": {"agree": 7, "disagree": 0, "too_close_to_tell": 3}}, "all methods": {"on_each_member's_sign": {"agree": 4, "disagree": 1}, "on_each_pair's_order": {"agree": 7, "disagree": 1, "too_close_to_tell": 2}}, "HSE06-D3(BJ) against r²SCAN+rVV10": {"on_each_member's_sign": {"agree": 5, "disagree": 0}, "on_each_pair's_order": {"agree": 9, "disagree": 0, "too_close_to_tell": 1}, "mean_difference": 0.024, "mean_absolute_difference_as_percent_of_the_mean_size": 13.6, "mean_absolute_difference_in_changes_between_members_as_percent_of_their_mean_size": 18.7}, "rev-vdW-DF2 against r²SCAN+rVV10": {"on_each_member's_sign": {"agree": 5, "disagree": 0}, "on_each_pair's_order": {"agree": 8, "disagree": 0, "too_close_to_tell": 2}, "mean_difference": -0.028, "mean_absolute_difference_as_percent_of_the_mean_size": 18.2, "mean_absolute_difference_in_changes_between_members_as_percent_of_their_mean_size": 28.0}, "RPBE against r²SCAN+rVV10": {"on_each_member's_sign": {"agree": 4, "disagree": 1}, "on_each_pair's_order": {"agree": 9, "disagree": 1}, "mean_difference": -0.052, "mean_absolute_difference_as_percent_of_the_mean_size": 38.6, "mean_absolute_difference_in_changes_between_members_as_percent_of_their_mean_size": 56.0}, "ωB97M-V on a cluster against r²SCAN+rVV10": {"on_each_member's_sign": {"agree": 2, "disagree": 0}, "on_each_pair's_order": {"agree": 1, "disagree": 0}, "mean_difference": 0.22, "mean_absolute_difference_as_percent_of_the_mean_size": 74.6, "mean_absolute_difference_in_changes_between_members_as_percent_of_their_mean_size": 153.8}}}, {"quantity": "the largest rise on the whole way from the reactants to the products, any desorption included, in eV", "methods_and_checks": [{"for": ["(001)-2×1 with rebonded SB steps, at two neighbouring rebonded atoms at a step's foot (bare Si and bare Si)", "(001)-2×1 with unrebonded SB steps, at two neighbouring atoms of a step's edge (bare Si and bare Si)", "(111), at two neighbouring top atoms (bare Si and bare Si)"], "about": "Plane-wave PAW DFT on slabs in the DFT code, with no zero-point terms. A learned potential proposed the structures, r²SCAN+rVV10 converged them, and any other method is a single point on those. This sort of step missed our check against measurements. Against 3 measured activation energies of hydrides' and HCl's sticking on Si(001) and Ge(001), with zero-point terms added and the lowest of our mechanisms for each, r²SCAN+rVV10 was off by 0.33 eV on average (98% of their mean size), and too low in each. On the same structures the error was 0.26 eV (77%) in HSE06-D3(BJ), 0.21 eV (62%) in rev-vdW-DF2, 0.19 eV (57%) in RPBE. An apparent activation energy of sticking is only a rough measure of the saddle's energy from the gas. RPBE has no dispersion term, so can put a state that dispersion binds, as it does a large adsorbed molecule, far too high. The methods' agreement is therefore also counted without it."}, {"for": ["(001)-2×1, at the two atoms of one dimer (bare Si and bare Si)", "(110), at two bonded surface atoms (bare Si and bare Si)"], "about": "Plane-wave PAW DFT on slabs in the DFT code, with no zero-point terms. A learned potential proposed the structures, r²SCAN+rVV10 converged them, and any other method is a single point on those. This sort of step missed our check against measurements. Against 3 measured activation energies of hydrides' and HCl's sticking on Si(001) and Ge(001), with zero-point terms added and the lowest of our mechanisms for each, r²SCAN+rVV10 was off by 0.33 eV on average (98% of their mean size), and too low in each. On the same structures the error was 0.26 eV (77%) in HSE06-D3(BJ), 0.21 eV (62%) in rev-vdW-DF2, 0.19 eV (57%) in RPBE. An apparent activation energy of sticking is only a rough measure of the saddle's energy from the gas. RPBE has no dispersion term, so can put a state that dispersion binds, as it does a large adsorbed molecule, far too high. The methods' agreement is therefore also counted without it. A value “on a cluster” is a hybrid's on the slab, corrected to the named method on a cluster that is cut from it, and so isn't independent of that hybrid's."}], "members": [{"member": "(001)-2×1 with rebonded SB steps, at two neighbouring rebonded atoms at a step's foot (bare Si and bare Si)", "note": "Its own record lists a doubt. Its saddle is very loose, or another motion's.", "r²SCAN+rVV10": 0.05, "HSE06-D3(BJ)": 0.08, "rev-vdW-DF2": 0.04, "RPBE": 0.07}, {"member": "(001)-2×1 with unrebonded SB steps, at two neighbouring atoms of a step's edge (bare Si and bare Si)", "note": "Its own record lists a doubt.", "r²SCAN+rVV10": 0.14, "HSE06-D3(BJ)": 0.16, "rev-vdW-DF2": 0.07, "RPBE": 0.41}, {"member": "(001)-2×1, at the two atoms of one dimer (bare Si and bare Si)", "r²SCAN+rVV10": 0.23, "HSE06-D3(BJ)": 0.23, "rev-vdW-DF2": 0.24, "RPBE": 0.32, "ωB97M-V on a cluster": 0.35}, {"member": "(110), at two bonded surface atoms (bare Si and bare Si)", "note": "Its own record lists a doubt.", "r²SCAN+rVV10": 0.36, "CCSD(T) on a cluster": 0.58, "HSE06-D3(BJ)": 0.42, "rev-vdW-DF2": 0.3, "RPBE": 0.42, "ωB97M-V on a cluster": 0.68}, {"member": "(111), at two neighbouring top atoms (bare Si and bare Si)", "r²SCAN+rVV10": 0.1, "HSE06-D3(BJ)": 0.11, "rev-vdW-DF2": 0.09, "RPBE": 0.14}], "agreement": {"margin": 0.03, "all methods but RPBE and ωB97M-V on a cluster and CCSD(T) on a cluster": {"on_each_member's_sign": {"agree": 5, "disagree": 0}, "on_each_pair's_order": {"agree": 7, "disagree": 0, "too_close_to_tell": 3}}, "all methods": {"on_each_member's_sign": {"agree": 5, "disagree": 0}, "on_each_pair's_order": {"agree": 5, "disagree": 1, "too_close_to_tell": 4}}, "HSE06-D3(BJ) against r²SCAN+rVV10": {"on_each_member's_sign": {"agree": 5, "disagree": 0}, "on_each_pair's_order": {"agree": 9, "disagree": 0, "too_close_to_tell": 1}, "mean_difference": 0.024, "mean_absolute_difference_as_percent_of_the_mean_size": 13.6, "mean_absolute_difference_in_changes_between_members_as_percent_of_their_mean_size": 18.7}, "rev-vdW-DF2 against r²SCAN+rVV10": {"on_each_member's_sign": {"agree": 5, "disagree": 0}, "on_each_pair's_order": {"agree": 8, "disagree": 0, "too_close_to_tell": 2}, "mean_difference": -0.028, "mean_absolute_difference_as_percent_of_the_mean_size": 18.2, "mean_absolute_difference_in_changes_between_members_as_percent_of_their_mean_size": 28.0}, "RPBE against r²SCAN+rVV10": {"on_each_member's_sign": {"agree": 5, "disagree": 0}, "on_each_pair's_order": {"agree": 8, "disagree": 1, "too_close_to_tell": 1}, "mean_difference": 0.096, "mean_absolute_difference_as_percent_of_the_mean_size": 54.5, "mean_absolute_difference_in_changes_between_members_as_percent_of_their_mean_size": 73.3}, "ωB97M-V on a cluster against r²SCAN+rVV10": {"on_each_member's_sign": {"agree": 2, "disagree": 0}, "on_each_pair's_order": {"agree": 1, "disagree": 0}, "mean_difference": 0.22, "mean_absolute_difference_as_percent_of_the_mean_size": 74.6, "mean_absolute_difference_in_changes_between_members_as_percent_of_their_mean_size": 153.8}}}, {"quantity": "the saddle's energy from the gas, in eV", "methods_and_checks": [{"for": ["(001)-2×1 with rebonded SB steps, at two neighbouring rebonded atoms at a step's foot (bare Si and bare Si)", "(001)-2×1 with unrebonded SB steps, at two neighbouring atoms of a step's edge (bare Si and bare Si)", "(111), at two neighbouring top atoms (bare Si and bare Si)"], "about": "Plane-wave PAW DFT on slabs in the DFT code, with no zero-point terms. A learned potential proposed the structures, r²SCAN+rVV10 converged them, and any other method is a single point on those. This sort of step missed our check against measurements. Against 3 measured activation energies of hydrides' and HCl's sticking on Si(001) and Ge(001), with zero-point terms added and the lowest of our mechanisms for each, r²SCAN+rVV10 was off by 0.33 eV on average (98% of their mean size), and too low in each. On the same structures the error was 0.26 eV (77%) in HSE06-D3(BJ), 0.21 eV (62%) in rev-vdW-DF2, 0.19 eV (57%) in RPBE. An apparent activation energy of sticking is only a rough measure of the saddle's energy from the gas. RPBE has no dispersion term, so can put a state that dispersion binds, as it does a large adsorbed molecule, far too high. The methods' agreement is therefore also counted without it."}, {"for": ["(001)-2×1, at the two atoms of one dimer (bare Si and bare Si)", "(110), at two bonded surface atoms (bare Si and bare Si)"], "about": "Plane-wave PAW DFT on slabs in the DFT code, with no zero-point terms. A learned potential proposed the structures, r²SCAN+rVV10 converged them, and any other method is a single point on those. This sort of step missed our check against measurements. Against 3 measured activation energies of hydrides' and HCl's sticking on Si(001) and Ge(001), with zero-point terms added and the lowest of our mechanisms for each, r²SCAN+rVV10 was off by 0.33 eV on average (98% of their mean size), and too low in each. On the same structures the error was 0.26 eV (77%) in HSE06-D3(BJ), 0.21 eV (62%) in rev-vdW-DF2, 0.19 eV (57%) in RPBE. An apparent activation energy of sticking is only a rough measure of the saddle's energy from the gas. RPBE has no dispersion term, so can put a state that dispersion binds, as it does a large adsorbed molecule, far too high. The methods' agreement is therefore also counted without it. A value “on a cluster” is a hybrid's on the slab, corrected to the named method on a cluster that is cut from it, and so isn't independent of that hybrid's."}], "members": [{"member": "(001)-2×1 with rebonded SB steps, at two neighbouring rebonded atoms at a step's foot (bare Si and bare Si)", "note": "Its own record lists a doubt. Its saddle is very loose, or another motion's.", "r²SCAN+rVV10": -0.38, "HSE06-D3(BJ)": -0.54, "rev-vdW-DF2": -0.6, "RPBE": 0.0}, {"member": "(001)-2×1 with unrebonded SB steps, at two neighbouring atoms of a step's edge (bare Si and bare Si)", "note": "Its own record lists a doubt.", "r²SCAN+rVV10": -0.25, "HSE06-D3(BJ)": -0.45, "rev-vdW-DF2": -0.47, "RPBE": 0.41}, {"member": "(001)-2×1, at the two atoms of one dimer (bare Si and bare Si)", "r²SCAN+rVV10": -0.26, "HSE06-D3(BJ)": -0.44, "rev-vdW-DF2": -0.23, "RPBE": 0.32, "ωB97M-V on a cluster": -0.25}, {"member": "(110), at two bonded surface atoms (bare Si and bare Si)", "note": "Its own record lists a doubt.", "r²SCAN+rVV10": -0.19, "CCSD(T) on a cluster": 0.05, "HSE06-D3(BJ)": -0.27, "rev-vdW-DF2": -0.21, "RPBE": 0.42, "ωB97M-V on a cluster": 0.08}, {"member": "(111), at two neighbouring top atoms (bare Si and bare Si)", "r²SCAN+rVV10": -0.27, "HSE06-D3(BJ)": -0.43, "rev-vdW-DF2": -0.52, "RPBE": 0.13}], "agreement": {"margin": 0.03, "all methods but RPBE and ωB97M-V on a cluster and CCSD(T) on a cluster": {"on_each_member's_sign": {"agree": 5, "disagree": 0}, "on_each_pair's_order": {"agree": 6, "disagree": 0, "too_close_to_tell": 4}}, "all methods": {"on_each_member's_sign": {"agree": 0, "disagree": 4, "too_close_to_tell": 1}, "on_each_pair's_order": {"agree": 5, "disagree": 1, "too_close_to_tell": 4}}, "HSE06-D3(BJ) against r²SCAN+rVV10": {"on_each_member's_sign": {"agree": 5, "disagree": 0}, "on_each_pair's_order": {"agree": 7, "disagree": 0, "too_close_to_tell": 3}, "mean_difference": -0.156, "mean_absolute_difference_as_percent_of_the_mean_size": 57.8, "mean_absolute_difference_in_changes_between_members_as_percent_of_their_mean_size": 65.0}, "rev-vdW-DF2 against r²SCAN+rVV10": {"on_each_member's_sign": {"agree": 5, "disagree": 0}, "on_each_pair's_order": {"agree": 6, "disagree": 0, "too_close_to_tell": 4}, "mean_difference": -0.136, "mean_absolute_difference_as_percent_of_the_mean_size": 54.8, "mean_absolute_difference_in_changes_between_members_as_percent_of_their_mean_size": 190.0}, "RPBE against r²SCAN+rVV10": {"on_each_member's_sign": {"agree": 0, "disagree": 4, "too_close_to_tell": 1}, "on_each_pair's_order": {"agree": 6, "disagree": 0, "too_close_to_tell": 4}, "mean_difference": 0.526, "mean_absolute_difference_as_percent_of_the_mean_size": 194.8, "mean_absolute_difference_in_changes_between_members_as_percent_of_their_mean_size": 192.5}, "ωB97M-V on a cluster against r²SCAN+rVV10": {"on_each_member's_sign": {"agree": 1, "disagree": 1}, "on_each_pair's_order": {"agree": 1, "disagree": 0}, "mean_difference": 0.14, "mean_absolute_difference_as_percent_of_the_mean_size": 62.2, "mean_absolute_difference_in_changes_between_members_as_percent_of_their_mean_size": 371.4}}}, {"quantity": "the adsorption energy, in eV", "methods_and_checks": [{"for": ["(001)-2×1 with rebonded SB steps, at two neighbouring rebonded atoms at a step's foot (bare Si and bare Si)", "(001)-2×1 with unrebonded SB steps, at two neighbouring atoms of a step's edge (bare Si and bare Si)", "(111), at two neighbouring top atoms (bare Si and bare Si)"], "about": "Plane-wave PAW DFT on slabs in the DFT code, with no zero-point terms. A learned potential proposed the structures, r²SCAN+rVV10 converged them, and any other method is a single point on those. This sort of step missed our check against measurements. Against 3 measured activation energies of hydrides' and HCl's sticking on Si(001) and Ge(001), with zero-point terms added and the lowest of our mechanisms for each, r²SCAN+rVV10 was off by 0.33 eV on average (98% of their mean size), and too low in each. On the same structures the error was 0.26 eV (77%) in HSE06-D3(BJ), 0.21 eV (62%) in rev-vdW-DF2, 0.19 eV (57%) in RPBE. An apparent activation energy of sticking is only a rough measure of the saddle's energy from the gas. RPBE has no dispersion term, so can put a state that dispersion binds, as it does a large adsorbed molecule, far too high. The methods' agreement is therefore also counted without it."}, {"for": ["(001)-2×1, at the two atoms of one dimer (bare Si and bare Si)", "(110), at two bonded surface atoms (bare Si and bare Si)"], "about": "Plane-wave PAW DFT on slabs in the DFT code, with no zero-point terms. A learned potential proposed the structures, r²SCAN+rVV10 converged them, and any other method is a single point on those. This sort of step missed our check against measurements. Against 3 measured activation energies of hydrides' and HCl's sticking on Si(001) and Ge(001), with zero-point terms added and the lowest of our mechanisms for each, r²SCAN+rVV10 was off by 0.33 eV on average (98% of their mean size), and too low in each. On the same structures the error was 0.26 eV (77%) in HSE06-D3(BJ), 0.21 eV (62%) in rev-vdW-DF2, 0.19 eV (57%) in RPBE. An apparent activation energy of sticking is only a rough measure of the saddle's energy from the gas. RPBE has no dispersion term, so can put a state that dispersion binds, as it does a large adsorbed molecule, far too high. The methods' agreement is therefore also counted without it. A value “on a cluster” is a hybrid's on the slab, corrected to the named method on a cluster that is cut from it, and so isn't independent of that hybrid's."}], "members": [{"member": "(001)-2×1 with rebonded SB steps, at two neighbouring rebonded atoms at a step's foot (bare Si and bare Si)", "note": "Its own record lists a doubt.", "r²SCAN+rVV10": -0.42, "HSE06-D3(BJ)": -0.63, "rev-vdW-DF2": -0.64, "RPBE": 0.07}, {"member": "(001)-2×1 with unrebonded SB steps, at two neighbouring atoms of a step's edge (bare Si and bare Si)", "note": "Its own record lists a doubt.", "r²SCAN+rVV10": -0.39, "HSE06-D3(BJ)": -0.61, "rev-vdW-DF2": -0.38, "RPBE": 0.38}, {"member": "(001)-2×1, at the two atoms of one dimer (bare Si and bare Si)", "r²SCAN+rVV10": -0.49, "HSE06-D3(BJ)": -0.67, "rev-vdW-DF2": -0.47, "RPBE": 0.09, "ωB97M-V on a cluster": -0.6}, {"member": "(110), at two bonded surface atoms (bare Si and bare Si)", "note": "Its own record lists a doubt.", "r²SCAN+rVV10": -0.54, "CCSD(T) on a cluster": -0.53, "HSE06-D3(BJ)": -0.69, "rev-vdW-DF2": -0.52, "RPBE": 0.16, "ωB97M-V on a cluster": -0.6}, {"member": "(111), at two neighbouring top atoms (bare Si and bare Si)", "r²SCAN+rVV10": -0.36, "HSE06-D3(BJ)": -0.54, "rev-vdW-DF2": -0.61, "RPBE": -0.01}], "agreement": {"margin": 0.03, "all methods but RPBE and ωB97M-V on a cluster and CCSD(T) on a cluster": {"on_each_member's_sign": {"agree": 5, "disagree": 0}, "on_each_pair's_order": {"agree": 2, "disagree": 5, "too_close_to_tell": 3}}, "all methods": {"on_each_member's_sign": {"agree": 0, "disagree": 4, "too_close_to_tell": 1}, "on_each_pair's_order": {"agree": 2, "disagree": 7, "too_close_to_tell": 1}}, "HSE06-D3(BJ) against r²SCAN+rVV10": {"on_each_member's_sign": {"agree": 5, "disagree": 0}, "on_each_pair's_order": {"agree": 7, "disagree": 0, "too_close_to_tell": 3}, "mean_difference": -0.188, "mean_absolute_difference_as_percent_of_the_mean_size": 42.7, "mean_absolute_difference_in_changes_between_members_as_percent_of_their_mean_size": 37.0}, "rev-vdW-DF2 against r²SCAN+rVV10": {"on_each_member's_sign": {"agree": 5, "disagree": 0}, "on_each_pair's_order": {"agree": 3, "disagree": 4, "too_close_to_tell": 3}, "mean_difference": -0.084, "mean_absolute_difference_as_percent_of_the_mean_size": 23.6, "mean_absolute_difference_in_changes_between_members_as_percent_of_their_mean_size": 169.6}, "RPBE against r²SCAN+rVV10": {"on_each_member's_sign": {"agree": 0, "disagree": 4, "too_close_to_tell": 1}, "on_each_pair's_order": {"agree": 2, "disagree": 5, "too_close_to_tell": 3}, "mean_difference": 0.578, "mean_absolute_difference_as_percent_of_the_mean_size": 131.4, "mean_absolute_difference_in_changes_between_members_as_percent_of_their_mean_size": 228.3}, "ωB97M-V on a cluster against r²SCAN+rVV10": {"on_each_member's_sign": {"agree": 2, "disagree": 0}, "on_each_pair's_order": {"agree": 0, "disagree": 0, "too_close_to_tell": 1}, "mean_difference": -0.085, "mean_absolute_difference_as_percent_of_the_mean_size": 16.5, "mean_absolute_difference_in_changes_between_members_as_percent_of_their_mean_size": 100.0}}}, {"quantity": "the reaction energy, in eV", "methods_and_checks": [{"for": ["(001)-2×1 with rebonded SB steps, at two neighbouring rebonded atoms at a step's foot (bare Si and bare Si)", "(001)-2×1 with unrebonded SB steps, at two neighbouring atoms of a step's edge (bare Si and bare Si)", "(111), at two neighbouring top atoms (bare Si and bare Si)"], "about": "Plane-wave PAW DFT on slabs in the DFT code, with no zero-point terms. A learned potential proposed the structures, r²SCAN+rVV10 converged them, and any other method is a single point on those. This sort of step missed our check against measurements. Against 3 measured activation energies of hydrides' and HCl's sticking on Si(001) and Ge(001), with zero-point terms added and the lowest of our mechanisms for each, r²SCAN+rVV10 was off by 0.33 eV on average (98% of their mean size), and too low in each. On the same structures the error was 0.26 eV (77%) in HSE06-D3(BJ), 0.21 eV (62%) in rev-vdW-DF2, 0.19 eV (57%) in RPBE. An apparent activation energy of sticking is only a rough measure of the saddle's energy from the gas. RPBE has no dispersion term, so can put a state that dispersion binds, as it does a large adsorbed molecule, far too high. The methods' agreement is therefore also counted without it."}, {"for": ["(001)-2×1, at the two atoms of one dimer (bare Si and bare Si)", "(110), at two bonded surface atoms (bare Si and bare Si)"], "about": "Plane-wave PAW DFT on slabs in the DFT code, with no zero-point terms. A learned potential proposed the structures, r²SCAN+rVV10 converged them, and any other method is a single point on those. This sort of step missed our check against measurements. Against 3 measured activation energies of hydrides' and HCl's sticking on Si(001) and Ge(001), with zero-point terms added and the lowest of our mechanisms for each, r²SCAN+rVV10 was off by 0.33 eV on average (98% of their mean size), and too low in each. On the same structures the error was 0.26 eV (77%) in HSE06-D3(BJ), 0.21 eV (62%) in rev-vdW-DF2, 0.19 eV (57%) in RPBE. An apparent activation energy of sticking is only a rough measure of the saddle's energy from the gas. RPBE has no dispersion term, so can put a state that dispersion binds, as it does a large adsorbed molecule, far too high. The methods' agreement is therefore also counted without it. A value “on a cluster” is a hybrid's on the slab, corrected to the named method on a cluster that is cut from it, and so isn't independent of that hybrid's."}], "members": [{"member": "(001)-2×1 with rebonded SB steps, at two neighbouring rebonded atoms at a step's foot (bare Si and bare Si)", "note": "Its own record lists a doubt.", "r²SCAN+rVV10": -2.78, "HSE06-D3(BJ)": -2.99, "rev-vdW-DF2": -2.76, "RPBE": -2.07}, {"member": "(001)-2×1 with unrebonded SB steps, at two neighbouring atoms of a step's edge (bare Si and bare Si)", "note": "Its own record lists a doubt.", "r²SCAN+rVV10": -2.61, "HSE06-D3(BJ)": -2.85, "rev-vdW-DF2": -2.61, "RPBE": -1.75}, {"member": "(001)-2×1, at the two atoms of one dimer (bare Si and bare Si)", "r²SCAN+rVV10": -2.67, "HSE06-D3(BJ)": -2.84, "rev-vdW-DF2": -2.46, "RPBE": -1.8, "ωB97M-V on a cluster": -2.8}, {"member": "(110), at two bonded surface atoms (bare Si and bare Si)", "note": "Its own record lists a doubt.", "r²SCAN+rVV10": -2.65, "HSE06-D3(BJ)": -2.78, "rev-vdW-DF2": -2.42, "RPBE": -1.78}, {"member": "(111), at two neighbouring top atoms (bare Si and bare Si)", "r²SCAN+rVV10": -2.75, "HSE06-D3(BJ)": -2.95, "rev-vdW-DF2": -2.76, "RPBE": -2.11}], "agreement": {"margin": 0.03, "all methods but RPBE and ωB97M-V on a cluster": {"on_each_member's_sign": {"agree": 5, "disagree": 0}, "on_each_pair's_order": {"agree": 6, "disagree": 2, "too_close_to_tell": 2}}, "all methods": {"on_each_member's_sign": {"agree": 5, "disagree": 0}, "on_each_pair's_order": {"agree": 6, "disagree": 3, "too_close_to_tell": 1}}, "HSE06-D3(BJ) against r²SCAN+rVV10": {"on_each_member's_sign": {"agree": 5, "disagree": 0}, "on_each_pair's_order": {"agree": 6, "disagree": 1, "too_close_to_tell": 3}, "mean_difference": -0.19, "mean_absolute_difference_as_percent_of_the_mean_size": 7.1, "mean_absolute_difference_in_changes_between_members_as_percent_of_their_mean_size": 59.1}, "rev-vdW-DF2 against r²SCAN+rVV10": {"on_each_member's_sign": {"agree": 5, "disagree": 0}, "on_each_pair's_order": {"agree": 6, "disagree": 2, "too_close_to_tell": 2}, "mean_difference": 0.09, "mean_absolute_difference_as_percent_of_the_mean_size": 3.5, "mean_absolute_difference_in_changes_between_members_as_percent_of_their_mean_size": 156.8}, "RPBE against r²SCAN+rVV10": {"on_each_member's_sign": {"agree": 5, "disagree": 0}, "on_each_pair's_order": {"agree": 7, "disagree": 0, "too_close_to_tell": 3}, "mean_difference": 0.79, "mean_absolute_difference_as_percent_of_the_mean_size": 29.3, "mean_absolute_difference_in_changes_between_members_as_percent_of_their_mean_size": 140.9}}}]}